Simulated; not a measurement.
{"series": "Ni on Sn's site in different crystals", "what_changes": "the host, in order of its band gap", "about": "These values are gathered from the members' own records, and the series may have further members that aren't given here. A pair of members is compared in the methods that have both. The methods disagree on it if two put it in opposite orders, each by more than any stated margin, and it's otherwise too close to tell if one is within that margin. Signs are counted likewise. A percentage is null where the mean size is within the margin. Agreement between methods doesn't show that they're right.", "quantities": [{"quantity": "the donor level, at which it stops being positive, in eV below the conduction-band bottom", "methods_and_checks": ["Each member is one guest atom in a supercell at one k-point, corrected for the cell's size, and usually by a larger cell in r²SCAN, which in narrow gaps has four. With VASP its structures were searched for in PBEsol and relaxed in r²SCAN, with rVV10 where that is named. The hybrids HSE06 and DD-RSH-CAM, in our DFT code, start mainly from those and from each other's, and r²SCAN's levels are set against HSE06's band edges, so the three aren't independent. Spin–orbit coupling is left out. Where an element has several sites, members may be on different ones. A value that isn't settled is left out, and the members' own records have further doubts. On 104 measured levels r²SCAN was 14% of the gap off on average, which passed our mark. It missed on 3d metals on a site and in Ge. On 105 measured levels HSE06 was 13% of the gap off on average, which passed our mark. It missed on 3d metals on a site, on interstitials and in Ge. On 98 measured levels DD-RSH-CAM was 16% of the gap off on average, which passed our mark. It missed on 3d metals on a site, on interstitials, in Ge, on single acceptors, on interstitial hydrogen and on 3d metals. The tests of the method as it's run here weren't blind: the calculation, and our rules for which values count, were refined after results on those cases had been seen, though nothing was fitted to them. In earlier blind tests against measurement, all three passed our mark on hydrogen and missed it on single donors, and r²SCAN passed it on 3d metals and missed it on single acceptors. A level in the gap is never negative, so the tally of signs says nothing here."], "members": [{"member": "SnO2 (P4_2/mnm)", "note": "It is (+2/0) in r²SCAN. It is (+1/−1) in DD-RSH-CAM.", "r²SCAN": 2.65, "HSE06": 2.47, "DD-RSH-CAM": 2.52}, {"member": "Zn2SnO4 (P4_122)", "note": "It is (+2/0) in r²SCAN and HSE06.", "r²SCAN": 2.89, "HSE06": 2.77, "DD-RSH-CAM": 2.99}], "agreement": {"margin": 0.05, "all methods": {"on_each_member's_sign": {"agree": 2, "disagree": 0}, "on_each_pair's_order": {"agree": 1, "disagree": 0}}, "HSE06 against r²SCAN": {"on_each_member's_sign": {"agree": 2, "disagree": 0}, "on_each_pair's_order": {"agree": 1, "disagree": 0}, "mean_difference": -0.15, "mean_absolute_difference_as_percent_of_the_mean_size": 5.4, "mean_absolute_difference_in_changes_between_members_as_percent_of_their_mean_size": 25.0}, "DD-RSH-CAM against r²SCAN": {"on_each_member's_sign": {"agree": 2, "disagree": 0}, "on_each_pair's_order": {"agree": 1, "disagree": 0}, "mean_difference": -0.015, "mean_absolute_difference_as_percent_of_the_mean_size": 4.2, "mean_absolute_difference_in_changes_between_members_as_percent_of_their_mean_size": 95.8}}}, {"quantity": "the acceptor level, at which it turns negative, in eV above the valence-band top", "methods_and_checks": ["Each member is one guest atom in a supercell at one k-point, corrected for the cell's size, and usually by a larger cell in r²SCAN, which in narrow gaps has four. With VASP its structures were searched for in PBEsol and relaxed in r²SCAN, with rVV10 where that is named. The hybrids HSE06 and DD-RSH-CAM, in our DFT code, start mainly from those and from each other's, and r²SCAN's levels are set against HSE06's band edges, so the three aren't independent. Spin–orbit coupling is left out. Where an element has several sites, members may be on different ones. A value that isn't settled is left out, and the members' own records have further doubts. On 104 measured levels r²SCAN was 14% of the gap off on average, which passed our mark. It missed on 3d metals on a site and in Ge. On 105 measured levels HSE06 was 13% of the gap off on average, which passed our mark. It missed on 3d metals on a site, on interstitials and in Ge. On 98 measured levels DD-RSH-CAM was 16% of the gap off on average, which passed our mark. It missed on 3d metals on a site, on interstitials, in Ge, on single acceptors, on interstitial hydrogen and on 3d metals. The tests of the method as it's run here weren't blind: the calculation, and our rules for which values count, were refined after results on those cases had been seen, though nothing was fitted to them. In earlier blind tests against measurement, all three passed our mark on hydrogen and missed it on single donors, and r²SCAN passed it on 3d metals and missed it on single acceptors. A level in the gap is never negative, so the tally of signs says nothing here."], "members": [{"member": "SnO2 (P4_2/mnm)", "note": "It is (+1/−1) in DD-RSH-CAM.", "r²SCAN": 2.01, "HSE06": 1.26, "DD-RSH-CAM": 1.62}, {"member": "Zn2SnO4 (P4_122)", "r²SCAN": 2.25, "HSE06": 1.7, "DD-RSH-CAM": 2.03}], "agreement": {"margin": 0.05, "all methods": {"on_each_member's_sign": {"agree": 2, "disagree": 0}, "on_each_pair's_order": {"agree": 1, "disagree": 0}}, "HSE06 against r²SCAN": {"on_each_member's_sign": {"agree": 2, "disagree": 0}, "on_each_pair's_order": {"agree": 1, "disagree": 0}, "mean_difference": -0.65, "mean_absolute_difference_as_percent_of_the_mean_size": 30.5, "mean_absolute_difference_in_changes_between_members_as_percent_of_their_mean_size": 83.3}, "DD-RSH-CAM against r²SCAN": {"on_each_member's_sign": {"agree": 2, "disagree": 0}, "on_each_pair's_order": {"agree": 1, "disagree": 0}, "mean_difference": -0.305, "mean_absolute_difference_as_percent_of_the_mean_size": 14.3, "mean_absolute_difference_in_changes_between_members_as_percent_of_their_mean_size": 70.8}}}, {"quantity": "formation energy from the elements at 0 K, with the Fermi level in mid-gap, in eV", "methods_and_checks": ["The guest comes from its element at 0 K, and any atom that it replaces returns to its own, so no compound limits their chemical potentials. The Fermi level is in the middle of HSE06's gap, and each method has its own lowest charge there. The elements have r²SCAN's structures and magnetic orders in each method, but for weak moments and moves worth under 0.05 eV, and any change that r²SCAN found in a larger supercell is added in each. Unless it's noted otherwise, the r²SCAN and rev-vdW-DF2 values are VASP's, shifted by our DFT code's difference from it on single points in r²SCAN. The HSE06 value comes from the same code and supercells as its levels, with no dispersion forces. The rev-vdW-DF2 value comes from single points in VASP on r²SCAN's structures and spins, at each charge within 0.5 eV of the lowest in r²SCAN. HSE06's and rev-vdW-DF2's formation energies haven't been checked against measurements."], "members": [{"member": "SnO2 (P4_2/mnm)", "note": "The charge in mid-gap is 0 in r²SCAN, −1 in HSE06, 0 in rev-vdW-DF2. HSE06's value rests on elemental Ni, and a hybrid is poorly suited to a magnetic metal.", "r²SCAN": 4.28, "HSE06": 4.39, "rev-vdW-DF2": 3.89}, {"member": "Zn2SnO4 (P4_122)", "note": "HSE06's value rests on elemental Ni, and a hybrid is poorly suited to a magnetic metal.", "r²SCAN": 3.09, "HSE06": 3.33, "rev-vdW-DF2": 2.86}], "agreement": {"margin": 0.1, "all methods": {"on_each_member's_sign": {"agree": 2, "disagree": 0}, "on_each_pair's_order": {"agree": 1, "disagree": 0}}, "HSE06 against r²SCAN": {"on_each_member's_sign": {"agree": 2, "disagree": 0}, "on_each_pair's_order": {"agree": 1, "disagree": 0}, "mean_difference": 0.175, "mean_absolute_difference_as_percent_of_the_mean_size": 4.7, "mean_absolute_difference_in_changes_between_members_as_percent_of_their_mean_size": 10.9}, "rev-vdW-DF2 against r²SCAN": {"on_each_member's_sign": {"agree": 2, "disagree": 0}, "on_each_pair's_order": {"agree": 1, "disagree": 0}, "mean_difference": -0.31, "mean_absolute_difference_as_percent_of_the_mean_size": 8.4, "mean_absolute_difference_in_changes_between_members_as_percent_of_their_mean_size": 13.4}}}]}